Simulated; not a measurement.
{"formula": "Ti6In2S", "space_group": "P-62m", "property": "plasma frequency and Fermi velocity", "method": {"name": "r²SCAN", "program": "The DFT code and BoltzTraP2 26.3.1", "known_error": "In our tests on 28 metals, its plasma frequencies missed the measured ones by 13% in the median and were mostly too high, most of all in the magnets Fe and FeSn, at 1.7 and 2.6 times the measured."}, "notes": ["BoltzTraP2 interpolated the bands from 396 irreducible k-points. The sums over the Fermi surface are at 300 K, without spin–orbit coupling. The plasma frequency is Drude's, unscreened. All electrons are taken to have one mean free path λ, which isn't calculated. Correlations that make electrons heavier are left out.", "These are the figures of the magnetic order that is given, and can change much with that order."], "caution": "The crystal's structure or ground state is in some doubt; see the notes after the results.", "values": {"plasma_frequency_eV": 1.93, "rms_fermi_velocity_1e5_m_per_s": 2.01, "resistivity_times_mean_free_path_1e-16_ohm_m2": 29.2, "lowest_plasma_frequency_eV": 1.41, "highest_plasma_frequency_eV": 2.68, "resistivity_times_mean_free_path_along_best_axis_1e-16_ohm_m2": 16.0, "resistivity_times_mean_free_path_along_worst_axis_1e-16_ohm_m2": 49.6}, "structure": {"cell": {"a": 7.437, "c": 3.26}, "sites": [["Ti", "3f", 0.2443, 0, 0], ["Ti", "3g", 0.64, 0, 0.5], ["In", "2c", "1/3", "2/3", 0], ["S", "1b", 0, 0, 0.5]], "relaxed_in": "r²SCAN", "starting_structure": "a calculated one from the Alexandria database"}, "ground_state": {"method": "r²SCAN", "program": "dft", "energy_above_hull_meV_per_atom": 28, "magnetic_order": "antiferromagnetic"}, "notes_on_the_results": {"notes": ["The plasma frequency is 1.41 eV in the ab plane and 2.68 along c, with a root mean square of 1.93. On their own k-mesh, these sums have 0.61 states per eV and atom at the Fermi level.", "The resistivity times λ is 49.6 × 10⁻¹⁶ Ω m² in the ab plane and 16.0 along c, with a harmonic mean of 29.2.", "The remaining notes are on the crystal's structure and ground state.", "DFT often gives a metal weak moments that the real one lacks, so this one's may not be real."]}, "run_times": {"this_property": ["r²SCAN single point with band energies, 7 runs (18 atoms, 392 k-points, spin-polarised): from 44 s (bands at 32 k-points) to 2.2 min (bands at 320 k-points) on 16 vCPUs (AMD EPYC), summing to 12 min.", "BoltzTraP2, band interpolation and Boltzmann transport, 4 runs (18 atoms, 22 bands): from 5 s (72 irreducible k-points) to 7 s (396 irreducible k-points) on 4 vCPUs (AMD EPYC), summing to 24 s.", "Together these used 3.1 vCPU-hours."]}}